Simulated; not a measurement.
{"formula": "Ca3Ce2UN6", "space_group": "C2/m", "property": "magnetic ground state among collinear orders", "method": {"name": "r²SCAN", "program": "dft", "known_error": "On compounds of Ce, Yb and the actinides in our tests, it told rightly whether a magnet has a net moment or is an antiferromagnet in 29 of 41, and gave moments to 30 of 43 that have no magnetic order. Its competing phases and elements may have used any of our builds. Put on one zero, their energies agreed within 0.13 meV per atom in nine of ten, but about one magnetic run in fifty ended in another state."}, "notes": ["The moments are spins alone, and a site's is that within a sphere whose radius is about 0.4 of its atom's shortest bond.", "The values with spin–orbit coupling rest on a further run, with no atom moved and the spins started along c. All the others leave it out. A small change in an actinide's spin doesn't show that the coupling matters little.", "The polarisation is averaged over about 0.1 eV.", "r²SCAN leaves the 4f electron of trivalent Ce at the Fermi level, which can make an insulator a metal. A partly filled 4f shell has several states in r²SCAN, and a calculation can end in one that is up to 0.1 eV per atom above the lowest.", "A partly filled 5f shell has several states in r²SCAN, and a calculation can end in one that is up to 0.1 eV per atom above the lowest, with another gap and another ranking of the magnetic orders. In our tests, r²SCAN's volumes for metals with moments on uranium ran from 4% too small to 7% too large. In our tests against measurement, r²SCAN bound U₂N₃ too strongly, by 0.12 to 0.15 eV per atom, though it had UN's formation energy right.", "The moments on uranium are the spins alone, without the orbital moment, which opposes the spin and is usually as large or larger. The real moments on uranium, and their order, may be quite different, and in many such metals they vanish.", "r²SCAN can give a metal moments that are too large, or that the real one lacks, and can choose the wrong order.", "The moment on Ce is the spin alone, without the orbital moment, which opposes the spin and is usually larger."], "caution": "Some of these results are doubtful; see the notes after them.", "values": {"magnetic_order": "ferrimagnetic", "kind_of_order_is_decided_in_this_method": false, "net_moment_μB_per_formula_unit": 0.0, "site_moments_μB": {"Ce": 0.47, "U": -0.88}, "spin_polarisation_at_fermi_level_percent": 100, "whole_band_gap_of_the_insulating_spin_eV": 0.6, "with_spin_orbit": {"sizes_of_spin_moments_μB": {"Ce": 0.45, "U": 0.8}}, "without_it_on_the_same_k_points": {"sizes_of_spin_moments_μB": {"Ce": 0.47, "U": 0.88}}, "list_of_orders": [{"order": "the ground state's order (spins opposed in none of the U–U pairs at 6.06 Å, none at 6.17 Å, none at 7.02 Å and all of the Ce–U pairs at 3.56 Å)", "energy_meV_per_magnetic_atom": -5.2}, {"order": "spins opposed in all of the U–U pairs at 6.06 Å, none at 6.17 Å, all at 7.02 Å and all of the Ce–U pairs at 3.56 Å", "energy_meV_per_magnetic_atom": -4.3}, {"order": "parallel spins", "energy_meV_per_magnetic_atom": 0}]}, "structure": {"cell": {"a": 6.165, "b": 10.682, "c": 6.06, "beta": 109.87}, "sites": [["Ca", "2a", 0, 0, 0], ["Ca", "4g", 0, 0.3362, 0], ["Ce", "4h", 0, 0.167, 0.5], ["U", "2d", 0, 0.5, 0.5], ["N", "4i", 0.2603, 0, 0.717], ["N", "8j", 0.2301, 0.3438, 0.722]], "relaxed_in": "r²SCAN", "starting_structure": "a calculated one from the Alexandria database"}, "ground_state": {"method": "r²SCAN", "program": "dft", "energy_above_hull_meV_per_atom": 7}, "notes_on_the_results": {"notes": ["Another order lies about as low in the rougher runs, and the net moment is small, so the kind of order isn't decided.", "By their coarse meshes of k-points, the list's energies can be several meV off.", "Spins are opposed in all of the Ce–U pairs at 3.56 Å.", "This is the lowest state found from 14 collinear starts. The list's distances and energies, per Ce or U atom, are from rougher runs with fewer k-points, on the structure relaxed from parallel spins. With the full k-points, and relaxed only where that promised a gain, this state lies 5.2 meV per Ce or U atom below parallel spins. Relaxing this order promised next to no gain, so its structure is the one to which the parallel start relaxed. The list leaves out further states, from +0.9 up.", "It is a half-metal, with its gap in the spin of the negative moments. DFT can miss strong correlation in the 5f bands of uranium, so the real states at the Fermi level may be quite different."]}}